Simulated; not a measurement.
{"formula": "KTh2V3O12", "space_group": "C2/c", "property": "band gap", "method": {"name": "HSE06, without phonons or spin–orbit coupling, but for the values that name the coupling", "program": "dft"}, "notes": ["HSE06's band edges were sought on its k-mesh, at points where the ground state's bands lie at or near their edges, and where its own levels pointed to a narrower gap. So a place that symmetry doesn't fix is usually taken from those bands, and is only rough.", "The change that spin–orbit coupling makes to the gap is from HSE06 made self-consistent with it.", "Coordinates of k are in the reciprocal axes of the conventional cell."], "structure": {"cell": {"a": 18.538, "b": 7.121, "c": 8.12, "beta": 101.02}, "sites": [["K", "4e", 0, 0.118, 0.25], ["Th", "8f", 0.1537, 0.4074, 0.0356], ["V", "4e", 0, 0.6096, 0.25], ["V", "8f", 0.1894, 0.0821, 0.6843], ["O", "8f", 0.0313, 0.2636, 0.9253], ["O", "8f", 0.076, 0.4725, 0.2454], ["O", "8f", 0.1391, 0.1168, 0.1662], ["O", "8f", 0.1497, 0.2621, 0.5628], ["O", "8f", 0.2039, 0.1498, 0.8906], ["O", "8f", 0.2195, 0.4624, 0.324]], "relaxed_in": "r²SCAN", "starting_structure": "a calculated one from the Materials Project"}, "values": {"band_gap_eV": 4.94, "gap_type": "indirect", "valence_top_at": "Γ", "conduction_bottom_at": "zone-boundary point k = (1, 0, 0)", "least_direct_gap_eV": 4.99, "least_direct_gap_at": "near k = (0, 0.44, 0)", "band_gap_with_spin_orbit_eV": 4.94, "least_direct_gap_with_spin_orbit_eV": 4.99}, "ground_state": {"method": "r²SCAN", "program": "dft", "energy_above_hull_meV_per_atom": 0, "band_gap_eV": 3.73, "band_gap_with_spin_orbit_eV": 3.73, "magnetic_order": "none"}, "notes_on_the_results": {"on_the_method": {"known_error": "In our tests on 35 oxides of early transition metals to which it gave over 4 eV, HSE06's gap was always wider than the measured one, mostly an edge of absorption, by 1.0 eV on average."}}, "run_times": {"this_property": ["HSE06 single point with band energies, 2 runs (36 atoms): 26 s (9 k-points, bands at 2 k-points) and 45 s (15 k-points, bands at 8 k-points) on 16 vCPUs (AMD EPYC).", "HSE06+SOC single point with band energies (36 atoms, 9 k-points, bands at 2 k-points): 2.1 min on 32 vCPUs (AMD EPYC).", "Together these used 88 vCPU-minutes."]}}